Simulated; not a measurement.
{"formula": "MnIr5", "space_group": "Amm2", "property": "orbital make-up of the electronic states", "method": {"name": "r²SCAN, with Löwdin's projections of the states", "program": "our DFT code", "known_error": "In our tests on 61 crystals, our DFT code and VASP agreed within 0.05 eV on a centre and 1 point on a share nine times in ten, but another choice of orbitals often changes a share by 10 to 60% of itself, and typically moves a centre by 0.1 eV, or by 0.3 for an early metal's d and 0.7 for a metal's p."}, "notes": ["Our DFT code projects the states on free atoms' orbitals, made orthogonal by Löwdin's method, and our own script averages over energy, so counts and shares are approximate.", "A shell's centre is the mean energy of the middle 80% of its filled states, over all its element's atoms, and its marks are the means around their 10% and 90% points. Its count includes its share of the bonds, so a formally empty shell has one too.", "Energies are from the Fermi level, and states are counted down to −12 eV. A shell may have gaps between its marks, so its centre is a mean and needn't be a level. Weight in a distant band can pull a mark far out, and the centre too.", "Densities of states are of both spins, and are converged to about 5%, except beside narrow peaks and in dips. Those at the Fermi level are averaged over about 0.1 eV, so beside a steep edge they take in its tail.", "The rest of the states lies in shells that aren't named, such as most elements' outer s, or in no orbital, as between the atoms. Most metals' empty p shells aren't projected on, so their neighbours' counts and shares take in part of that weight.", "These states are calculated without spin–orbit coupling, which would split Ir 5d.", "The remaining notes are on the crystal's structure and ground state.", "r²SCAN can give a metal moments that are too large, or that the real one lacks, and can choose the wrong order."], "caution": "The crystal's structure or ground state is in some doubt; see the notes after the results.", "structure": {"cell": {"a": 4.37, "b": 2.732, "c": 14.127}, "sites": [["Mn", "2a", 0, 0, 0], ["Ir", "2a", 0, 0, 0.3354], ["Ir", "2a", 0, 0, 0.6638], ["Ir", "2b", 0.5, 0, 0.1106], ["Ir", "2b", 0.5, 0, 0.4466], ["Ir", "2b", 0.5, 0, 0.78]], "relaxed_in": "r²SCAN", "starting_structure": "a calculated one from the Alexandria database"}, "values": {"filled_shells": {"Mn 3d": {"electrons_per_atom": 5.6, "centre_eV": -3.01, "lower_mark_eV": -5.5, "upper_mark_eV": -1.0}, "Ir 5d": {"electrons_per_atom": 7.9, "centre_eV": -3.95, "lower_mark_eV": -6.8, "upper_mark_eV": -0.9}}, "states_at_the_fermi_level_per_eV_per_atom": 0.96, "mean_states_per_eV_per_atom_in_ranges_from_the_fermi_level": {"−1.5 to 0 eV": 0.86, "−0.3 to 0 eV": 0.99, "0 to 0.3 eV": 1.1, "0 to 1.5 eV": 0.91}, "shares_at_the_fermi_level_percent": {"Ir 5d": 84, "Mn 3d": 10, "the rest": 6}, "states_at_the_fermi_level_per_eV_per_atom_of_its_element": {"Mn 3d": 0.58, "Ir 5d": 0.96}}, "ground_state": {"method": "r²SCAN", "program": "our DFT code", "energy_above_hull_meV_per_atom": 76, "magnetic_order": "antiferromagnetic"}, "notes_on_the_results": {"notes": ["Within 1.5 eV of the Fermi level the density of states, per eV and atom and averaged over about 0.1 eV, is highest (1.19) at +0.25 eV. Within 1.5 eV of the Fermi level it is lowest (0.55) at +1.45 eV.", "The remaining notes are on the crystal's structure and ground state.", "Another structure of this formula, one from Alexandria in space group P2/m, lies 58 meV per atom below the crystal."]}, "run_times": {"this_property": ["Our DFT code, r²SCAN single point with density of states (12 atoms, 280 k-points, 1,800-point k-mesh for the density of states, spin-polarised): 2.0 min on 16 vCPUs (AMD EPYC)."]}}